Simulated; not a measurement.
{"material": "amorphous Ti₀.₇Al₀.₃O₁.₃₅N₀.₃₄ on Si", "family": "amorphous insulators on silicon, germanium and other cubic channels", "design": {"channel": "Si", "host": "Ti", "guest": "Al", "share": 0.3, "nitrogen": 0.2}, "what": "one cell of amorphous Ti₀.₇Al₀.₃O₁.₃₅N₀.₃₄", "formula": "Al12Ti29N14O55", "method": "Quenched from the melt with the learned potential PET-MAD, which also gave the vibrations, and relaxed with its cell in r²SCAN (our DFT code). The gap with vibrations is from one snapshot, so its difference from the gap at rest is noisy. A gap is at Γ. It passes over one filled level for every 20 anions, and up to as many empty ones that are spread over fewer than ten atoms. The number of empty levels that are passed over is 1 in r²SCAN, 0 in HSE06, and in dielectric-dependent PBE0 0 at rest and 0 in the snapshot. So those four gaps may not all end on the same level. With no empty level passed over in each, and the same filled ones, the gaps would be 2.76, 3.78, 4.08 and 3.91 eV. Our DFT code is version 0.2.0, and VASP is version 6.6.1, in our patched build r10. PET-MAD gives forces in two ways, as the gradient of its energy and by a quicker direct prediction, which needn't agree with it. This cell was quenched with the gradient, and the glasses in the method's own check against measurements with the direct forces. The optical permittivity is from r²SCAN in VASP.", "check_against_measurements": {"summary": "This method failed its check, against internal photoemission from one group on 12 channels and photoemission from seven groups on silicon. Between channels, a change in the insulator's conduction edge over the channel's valence edge was 0.68 eV off (root mean square), where 0.5 was allowed and predicting no change gives 0.70. A change of insulator was 0.69 eV off for electrons, against 0.64, and 0.87 for holes, against 0.92. Without silica, both were about twice as far off as predicting no change. Against internal photoemission, the conduction edges of insulators other than silica lay 0.5 eV too low on silicon, on average, and 0.5 eV too high on germanium. Barriers for holes were 0.7 eV too high on average, and Al₂O₃'s and HfO₂'s on silicon 0.9 to 2.3 eV too high. Nine of the alloy channels weren't compared, SiGe among them. The channel's gap, which the barrier for electrons subtracts, is unchecked, as are the density, the permittivity and the bonds.", "properties": {}}, "caveats": ["By our own rule, a cell is partly crystallised if its cations' strongest Bragg peak is over half a perfect crystal's. Glassy ones have 0.15 to 0.4 of it, and some lie between.", "The hybrid's gaps of these glasses can miss those of real films by about 2 eV either way. Silica's is 9.9 eV against a measured 8.9 (Afanas'ev and Stesmans, 2000)."], "quench_ps": 13.8, "partly_crystallised": false, "density_g_cm3": 3.503, "optical_permittivity_zz": 5.076, "gap_ev": {"r2scan": 2.775, "hse06": 3.776, "dielectric_dependent_pbe0": 4.079, "dielectric_dependent_pbe0_with_vibrations": 3.909}, "cations": {"Al": {"anions_around": 4.5, "median_bond_angstrom": 1.814}, "Ti": {"anions_around": 5.552, "median_bond_angstrom": 1.956}}, "largest_force_left_ev_angstrom": 0.054, "structure_from_learned_potential": {"lattice_angstrom": [[11.003, 0.0, 0.0], [0.0, 11.003, 0.0], [0.0, 0.0, 11.003]], "sites_fractional": [["O", 0.0625, 0.1198, 0.4207], ["Ti", 0.8525, 0.4266, 0.5396], ["O", 0.613, 0.2287, 0.3244], ["N", 0.2036, 0.1472, 0.9666], ["N", 0.3985, 0.9363, 0.0224], ["Ti", 0.4377, 0.2427, 0.2615], ["Ti", 0.4543, 0.9326, 0.865], ["Ti", 0.1252, 0.345, 0.7718], ["Ti", 0.0523, 0.1009, 0.9118], ["O", 0.218, 0.6484, 0.6518], ["Ti", 0.1635, 0.2923, 0.068], ["O", 0.1161, 0.6657, 0.8519], ["N", 0.5506, 0.1471, 0.0974], ["O", 0.9983, 0.7678, 0.6949], ["O", 0.6318, 0.9693, 0.9328], ["O", 0.3693, 0.0538, 0.6029], ["Al", 0.4372, 0.2663, 0.7864], ["O", 0.5667, 0.3165, 0.8654], ["O", 0.5157, 0.8922, 0.3469], ["O", 0.5196, 0.5613, 0.539], ["Al", 0.0648, 0.1357, 0.584], ["Al", 0.3409, 0.5311, 0.2444], ["Ti", 0.055, 0.6196, 0.6356], ["O", 0.4053, 0.597, 0.7379], ["N", 0.856, 0.5974, 0.5428], ["N", 0.3572, 0.0686, 0.2199], ["O", 0.8592, 0.6788, 0.8511], ["Ti", 0.6103, 0.1434, 0.9347], ["N", 0.7889, 0.3433, 0.6843], ["O", 0.6386, 0.7122, 0.6627], ["Ti", 0.3169, 0.2876, 0.5537], ["Al", 0.7244, 0.3582, 0.3244], ["O", 0.9662, 0.8835, 0.4851], ["O", 0.9412, 0.6144, 0.277], ["O", 0.6742, 0.9732, 0.194], ["Ti", 0.1478, 0.5693, 0.0182], ["N", 0.8601, 0.8295, 0.2801], ["Al", 0.7024, 0.8861, 0.0499], ["N", 0.0164, 0.2108, 0.7893], ["O", 0.0208, 0.6901, 0.0514], ["Al", 0.6934, 0.1345, 0.2164], ["O", 0.3375, 0.6329, 0.3732], ["O", 0.4536, 0.5932, 0.1397], ["O", 0.3843, 0.7817, 0.5453], ["Ti", 0.9665, 0.9216, 0.6579], ["Ti", 0.3662, 0.8066, 0.3697], ["Al", 0.9709, 0.2189, 0.3278], ["Al", 0.7775, 0.5796, 0.9377], ["N", 0.444, 0.1144, 0.8649], ["O", 0.809, 0.4248, 0.9266], ["O", 0.8082, 0.9138, 0.7167], ["Ti", 0.5455, 0.0872, 0.6256], ["O", 0.6455, 0.5497, 0.8467], ["Ti", 0.6825, 0.8334, 0.3299], ["Ti", 0.8278, 0.1894, 0.735], ["N", 0.8988, 0.3585, 0.3803], ["O", 0.9529, 0.4367, 0.1082], ["O", 0.8571, 0.1, 0.2986], ["O", 0.0709, 0.6592, 0.4745], ["O", 0.3291, 0.2766, 0.1124], ["O", 0.659, 0.4538, 0.2167], ["O", 0.3624, 0.8058, 0.2003], ["O", 0.9959, 0.1977, 0.0427], ["Ti", 0.922, 0.7114, 0.4237], ["Al", 0.6939, 0.3961, 0.8141], ["O", 0.2959, 0.3271, 0.7543], ["N", 0.1417, 0.4126, 0.9386], ["O", 0.3024, 0.4433, 0.5219], ["O", 0.0908, 0.9858, 0.2378], ["O", 0.586, 0.7868, 0.1106], ["Ti", 0.2203, 0.0582, 0.3295], ["O", 0.0096, 0.9417, 0.8541], ["Al", 0.4238, 0.7396, 0.058], ["Ti", 0.6204, 0.6016, 0.1817], ["O", 0.8539, 0.8425, 0.0321], ["O", 0.6655, 0.1312, 0.7351], ["Ti", 0.2847, 0.9213, 0.5982], ["O", 0.7428, 0.7983, 0.4848], ["O", 0.6433, 0.014, 0.5215], ["O", 0.5413, 0.9304, 0.7066], ["O", 0.156, 0.2615, 0.5935], ["Ti", 0.6806, 0.876, 0.6292], ["O", 0.766, 0.6302, 0.0867], ["N", 0.1829, 0.5111, 0.1798], ["Ti", 0.2857, 0.6977, 0.8111], ["O", 0.6995, 0.4456, 0.4646], ["Ti", 0.3636, 0.5986, 0.5491], ["O", 0.7851, 0.1939, 0.9171], ["O", 0.9098, 0.1003, 0.6117], ["O", 0.4166, 0.3973, 0.29], ["O", 0.7792, 0.2637, 0.1648], ["O", 0.3057, 0.8609, 0.7747], ["Ti", 0.8654, 0.3017, 0.0334], ["Ti", 0.479, 0.955, 0.18], ["Ti", 0.9784, 0.7733, 0.8984], ["Al", 0.8933, 0.7218, 0.149], ["O", 0.2924, 0.6617, 0.9842], ["Al", 0.5475, 0.6541, 0.7805], ["O", 0.0887, 0.2863, 0.2375], ["Ti", 0.6729, 0.6184, 0.5037], ["O", 0.3239, 0.2045, 0.4022], ["O", 0.127, 0.996, 0.6376], ["O", 0.0338, 0.4575, 0.6757], ["Ti", 0.36, 0.1159, 0.0308], ["Ti", 0.9574, 0.9657, 0.3308], ["O", 0.4859, 0.7508, 0.8939], ["N", 0.252, 0.9242, 0.4215], ["Ti", 0.0246, 0.4605, 0.248], ["N", 0.6453, 0.669, 0.3352], ["O", 0.4764, 0.2538, 0.6271]]}, "structure_after_r2scan": {"lattice_angstrom": [[10.855, -0.025, 0.007], [-0.025, 11.211, -0.047], [0.007, -0.047, 10.861]], "sites_fractional": [["O", 0.0645, 0.1213, 0.4246], ["Ti", 0.8601, 0.4293, 0.546], ["O", 0.6153, 0.2298, 0.3299], ["N", 0.2063, 0.1487, 0.9668], ["N", 0.3987, 0.9379, 0.0255], ["Ti", 0.4396, 0.2457, 0.2643], ["Ti", 0.4581, 0.9316, 0.8681], ["Ti", 0.1225, 0.3488, 0.7677], ["Ti", 0.0537, 0.1046, 0.91], ["O", 0.2125, 0.6312, 0.6522], ["Ti", 0.1643, 0.2937, 0.0674], ["O", 0.1078, 0.6534, 0.8452], ["N", 0.5547, 0.1559, 0.0971], ["O", 0.0142, 0.7852, 0.7036], ["O", 0.6329, 0.9713, 0.9347], ["O", 0.3666, 0.0499, 0.602], ["Al", 0.4362, 0.2602, 0.7859], ["O", 0.5654, 0.3139, 0.8655], ["O", 0.512, 0.8804, 0.3512], ["O", 0.5199, 0.5646, 0.5375], ["Al", 0.063, 0.144, 0.5939], ["Al", 0.3433, 0.5283, 0.2444], ["Ti", 0.0397, 0.6249, 0.6498], ["O", 0.4062, 0.603, 0.7381], ["N", 0.8614, 0.6013, 0.5499], ["N", 0.3613, 0.0698, 0.2235], ["O", 0.8653, 0.6738, 0.8387], ["Ti", 0.6126, 0.1438, 0.9361], ["N", 0.7861, 0.3408, 0.6821], ["O", 0.6389, 0.7148, 0.6641], ["Ti", 0.3169, 0.2931, 0.554], ["Al", 0.7253, 0.3585, 0.329], ["O", 0.9635, 0.887, 0.4832], ["O", 0.9467, 0.6148, 0.2778], ["O", 0.6689, 0.9758, 0.1955], ["Ti", 0.1468, 0.5677, 0.0159], ["N", 0.8618, 0.8296, 0.2745], ["Al", 0.7005, 0.8867, 0.0514], ["N", 0.0215, 0.2102, 0.7793], ["O", 0.0251, 0.6936, 0.0489], ["Al", 0.6954, 0.1352, 0.22], ["O", 0.3333, 0.6309, 0.3719], ["O", 0.4546, 0.5913, 0.1376], ["O", 0.3732, 0.779, 0.5467], ["Ti", 0.9643, 0.9275, 0.6497], ["Ti", 0.3579, 0.8016, 0.3717], ["Al", 0.9734, 0.2187, 0.3316], ["Al", 0.7832, 0.5784, 0.9302], ["N", 0.4439, 0.1114, 0.8661], ["O", 0.8095, 0.4249, 0.9231], ["O", 0.8072, 0.9109, 0.7155], ["Ti", 0.5433, 0.0831, 0.6226], ["O", 0.6454, 0.5483, 0.8438], ["Ti", 0.6796, 0.8257, 0.3221], ["Ti", 0.8237, 0.1895, 0.7322], ["N", 0.9016, 0.358, 0.3849], ["O", 0.9542, 0.439, 0.1071], ["O", 0.8571, 0.1012, 0.2991], ["O", 0.0713, 0.6759, 0.4858], ["O", 0.3299, 0.2734, 0.1152], ["O", 0.6618, 0.4496, 0.2163], ["O", 0.3596, 0.8028, 0.1982], ["O", 0.9975, 0.2043, 0.0394], ["Ti", 0.9244, 0.7107, 0.4239], ["Al", 0.6897, 0.3965, 0.8124], ["O", 0.2962, 0.3241, 0.7501], ["N", 0.1422, 0.4112, 0.9362], ["O", 0.3056, 0.4441, 0.5179], ["O", 0.0911, 0.992, 0.2349], ["O", 0.5927, 0.7841, 0.121], ["Ti", 0.2204, 0.0592, 0.3341], ["O", 0.0086, 0.9484, 0.8678], ["Al", 0.4262, 0.7346, 0.0585], ["Ti", 0.625, 0.5938, 0.1774], ["O", 0.8499, 0.8348, 0.0253], ["O", 0.6649, 0.1275, 0.7339], ["Ti", 0.2789, 0.9215, 0.6013], ["O", 0.7405, 0.7955, 0.48], ["O", 0.642, 0.0106, 0.5174], ["O", 0.538, 0.9292, 0.7044], ["O", 0.1514, 0.2714, 0.585], ["Ti", 0.6781, 0.8738, 0.6253], ["O", 0.7721, 0.6247, 0.0828], ["N", 0.1846, 0.5089, 0.1771], ["Ti", 0.2771, 0.6945, 0.8056], ["O", 0.7044, 0.4499, 0.4679], ["Ti", 0.3593, 0.5985, 0.5491], ["O", 0.7881, 0.1952, 0.916], ["O", 0.9051, 0.1004, 0.609], ["O", 0.4195, 0.3984, 0.2912], ["O", 0.7832, 0.2633, 0.1676], ["O", 0.3029, 0.855, 0.7757], ["Ti", 0.8646, 0.3056, 0.033], ["Ti", 0.4718, 0.9499, 0.1865], ["Ti", 0.9753, 0.7791, 0.8971], ["Al", 0.896, 0.7187, 0.1475], ["O", 0.2906, 0.6622, 0.9806], ["Al", 0.5495, 0.6573, 0.7837], ["O", 0.0887, 0.2892, 0.2385], ["Ti", 0.6736, 0.6177, 0.504], ["O", 0.3256, 0.2062, 0.4021], ["O", 0.1254, 0.0041, 0.6415], ["O", 0.0226, 0.4588, 0.6737], ["Ti", 0.3632, 0.1158, 0.0344], ["Ti", 0.9555, 0.9665, 0.3264], ["O", 0.4972, 0.7547, 0.9014], ["N", 0.2467, 0.9232, 0.4212], ["Ti", 0.0267, 0.4595, 0.2491], ["N", 0.6515, 0.6616, 0.3321], ["O", 0.4771, 0.2478, 0.6254]]}, "run_times": ["r²SCAN and HSE06 on the channel's crystal in our DFT code (8 atoms): 26 s on 16 vCPUs (Intel Xeon).", "melt and quench of the insulator on the channel with PET-MAD, 10 runs (226 atoms): 1,155 to 1,613 s each on 16 vCPUs (AMD EPYC).", "r²SCAN relaxation of the stack in our DFT code, 10 runs (226 atoms): 199 to 655 s each on 16 vCPUs (AMD EPYC, Intel Xeon).", "melt, quench and vibrations of the glass with PET-MAD, on its energy's gradient, 6 runs (110 atoms): 2,274 to 2,552 s each on 4 vCPUs (Intel Xeon).", "r²SCAN relaxation of the glass in our DFT code, 6 runs (110 atoms): 135 to 462 s each on 16 vCPUs (AMD EPYC, Intel Xeon).", "levels of the glass in our DFT code, once with HSE06 and twice with dielectric-dependent PBE0, 6 runs (110 atoms): 293 to 779 s each on 16 vCPUs (AMD EPYC, Intel Xeon)."]}